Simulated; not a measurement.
{"formula": "Ni14IrGa", "space_group": "Amm2", "property": "magnetocrystalline anisotropy and orbital moments", "method": {"name": "r²SCAN with spin–orbit coupling, in the projected form, by second variation, summed by tetrahedra, without the spins' canting", "program": "dft", "known_error": "On 20 ferromagnetic metals in our tests, given their measured structures and orders, it had the measured easy direction for 16 and the anisotropy constant within a factor of two for 10, but another order can reverse its sign. r²SCAN has no unique form for spins that can tilt. On 60 random magnets with small cells, in the DFT code but with smearing, older PAW data and coarser k-meshes, the spin–orbit part in its multicollinear form, which we trust less, differed from the projected form's by a median of 21%, and had the other sign for 6."}, "notes": ["The anisotropy field is 2K/M, the magnetic hardness is √(K/μ₀M²), and the bound on the energy product is for a coercivity as large as that field.", "With so heavy an element, second variation can be a third off a self-consistent result.", "The anisotropy is for 0 K, and includes the dipolar energy. We haven't tested the orbital moments against measurements.", "An element's sites are numbered as they come in the structure.", "The remaining notes are on the crystal's structure and ground state.", "r²SCAN can give a metal moments that are too large, or that the real one lacks, and can choose the wrong order."], "values": {"anisotropy_constant_MJ_per_m3": 1.02, "anisotropy_energy_meV_per_magnetic_atom": 0.075, "easy_axis": "c", "hard_axis": "b", "direction_is_clear_of_the_k_point_error": true, "anisotropy_field_T": 3.8, "magnetic_hardness_parameter": 1.68, "bound_on_the_energy_product_kJ_per_m3": 90, "spin_magnetisation_T": 0.67, "orbital_moments_μB": {"spins along c": {"Ni1": 0.045, "Ni2": 0.059, "Ni3": 0.054, "Ni4": 0.05, "Ni5": 0.048, "Ni6": 0.045, "Ni7": 0.042, "Ir": 0.062, "Ga": -0.001}, "spins along a": {"Ni1": 0.047, "Ni2": 0.051, "Ni3": 0.056, "Ni4": 0.054, "Ni5": 0.052, "Ni6": 0.02, "Ni7": 0.049, "Ir": 0.07, "Ga": 0.002}}}, "structure": {"cell": {"a": 8.147, "b": 4.98, "c": 8.681}, "sites": [["Ni", "2a", 0, 0, 0.0005], ["Ni", "2a", 0, 0, 0.5], ["Ni", "4c", 0.2454, 0, 0.1653], ["Ni", "4c", 0.2464, 0, 0.6662], ["Ni", "4d", 0, 0.2505, 0.7493], ["Ni", "4e", 0.5, 0.2487, 0.0815], ["Ni", "8f", 0.2444, 0.2489, 0.9174], ["Ir", "2b", 0.5, 0, 0.3307], ["Ga", "2b", 0.5, 0, 0.8311]], "relaxed_in": "r²SCAN", "starting_structure": "a calculated one from the Alexandria database"}, "ground_state": {"method": "r²SCAN", "program": "dft", "energy_above_hull_meV_per_atom": 38, "magnetic_order": "ferromagnetic"}, "notes_on_the_results": {"notes": ["Spin–orbit coupling is added to the collinear state by second variation. In r²SCAN the spin moments within atomic spheres are Ni1 0.74, Ni2 0.84, Ni3 0.82, Ni4 0.80, Ni5 0.83, Ni6 0.59, Ni7 0.76, Ir 0.42 μB. The magnetic atoms are taken to be those of Ni1, Ni2, Ni3, Ni4, Ni5, Ni6, Ni7 and Ir.", "The easiest direction is c. Spins along a cost 0.075 meV per magnetic atom more, and along b, the hardest, 0.212. The barrier between the first two is K = 1.02 MJ/m³, to within about 0.10 from the k-points and how they are summed.", "In meV per magnetic atom, the energy along a less that along c is made of +0.079 from spin–orbit coupling in second variation with smearing, −0.005 from removing the smearing and +0.001 from the dipolar fields between the atoms (without a sample's shape). Half the change in each element's spin–orbit energy is Ni +0.018, Ir +0.052, Ga −0.003. That splits what two elements cause together equally between them, and would add up to the first part if second order were exact.", "Orbital moments are means over a site's atoms, projected on orthogonalised (Löwdin) atomic orbitals, in second variation, and positive where parallel to the atom's spin.", "The dipolar part is summed over the spin density of the run without spin–orbit coupling. It leaves out each atom's field on itself, taking an atom to be all the points that lie nearest to it.", "In its projected form, r²SCAN sees the spin density only along the direction that is being tested, so a tilt of the spins away from that direction has no exchange field. Symmetry lets the spins cant when they lie along some of these directions. The projected form leaves out the energy of that canting, which can exceed the whole anisotropy, and reverse its sign.", "The finest k-mesh has 6,912 points. The directions' energies are summed on it by tetrahedra, which have no smearing but converge more slowly with the k-mesh. The density, the spin and orbital moments and the elements' shares have a Gaussian smearing of 0.1 eV. The PAW data and the cutoff, of 627 eV, are the defaults of the DFT code."]}, "run_times": {"this_property": ["r²SCAN single point (16 atoms, 256 k-points, spin-polarised): 96 s on 8 vCPUs (Intel Xeon).", "NumPy and SciPy, dipolar sum over the spin density: 6 s on 8 vCPUs (Intel Xeon).", "r²SCAN single point with force-theorem magnetic anisotropy, continued from the converged state, 2 runs (16 atoms, 256 k-points, spin-polarised): 12 min (2,048-point k-mesh for the non-self-consistent bands) and 29 min (6,912-point k-mesh for the non-self-consistent bands) on 8 vCPUs (Intel Xeon).", "Together these used 5.7 vCPU-hours."]}}